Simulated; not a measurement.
{"formula": "Na3Ca2TcO6", "space_group": "C2/m", "property": "electric field gradients and quadrupole couplings", "method": {"name": "r²SCAN", "program": "dft", "known_error": "In our tests on 74 crystals, none a known magnet or with a U, 83 quadrupole couplings lay typically 10% from the measured ones, but small ones can be far off, and in four salts with nearly degenerate d orbitals Fe's Mössbauer splittings were mostly 1.6 to 3 times too large."}, "notes": ["The gradients are for atoms at rest. Vzz is the tensor's principal value of largest size. A coupling is the size of eQVzz/h, for the isotope's tabulated quadrupole moment Q (Stone, IAEA, INDC(NDS)-0833, 2021). A site's number counts its element's sites in the structure's order.", "The remaining notes are on the crystal's structure and ground state.", "r²SCAN can choose the wrong magnetic order, or give one to a crystal that really has none."], "caution": "Some of these results are doubtful; see the notes after them.", "structure": {"cell": {"a": 5.665, "b": 9.836, "c": 5.725, "beta": 109.38}, "sites": [["Na", "2a", 0, 0, 0], ["Na", "4g", 0, 0.3376, 0], ["Ca", "4h", 0, 0.168, 0.5], ["Tc", "2d", 0, 0.5, 0.5], ["O", "4i", 0.2821, 0, 0.7042], ["O", "8j", 0.2179, 0.3539, 0.7146]], "relaxed_in": "r²SCAN", "starting_structure": "a calculated one from the Alexandria database"}, "values": {"sites": {"Na1": {"Vzz_1e21_V_per_m2": 2.04, "asymmetry": 0.88, "Vzz_axis": "at 89° to its shortest bond (to O)", "isotope": "23Na", "quadrupole_coupling_size_MHz": 5.13, "highest_NQR_line_MHz": 2.88}, "Na2": {"Vzz_1e21_V_per_m2": -1.18, "asymmetry": 0.45, "Vzz_axis": "at 14° to its shortest bond (to O)", "isotope": "23Na", "quadrupole_coupling_size_MHz": 2.98, "highest_NQR_line_MHz": 1.54}, "Ca": {"Vzz_1e21_V_per_m2": 2.66, "asymmetry": 0.19, "isotope": "43Ca", "quadrupole_coupling_size_MHz": 2.62, "highest_NQR_line_MHz": 0.56}, "Tc": {"Vzz_1e21_V_per_m2": -9.7, "asymmetry": 0.3, "isotope": "99Tc", "quadrupole_coupling_size_MHz": 30.3, "highest_NQR_line_MHz": 5.0}, "O1": {"Vzz_1e21_V_per_m2": -4.23, "asymmetry": 0.8, "isotope": "17O", "quadrupole_coupling_size_MHz": 2.62, "highest_NQR_line_MHz": 0.717}, "O2": {"Vzz_1e21_V_per_m2": 6.76, "asymmetry": 0.06, "isotope": "17O", "quadrupole_coupling_size_MHz": 4.18, "highest_NQR_line_MHz": 1.25}}}, "ground_state": {"method": "r²SCAN", "program": "dft", "energy_above_hull_meV_per_atom": 1, "magnetic_order": "ferromagnetic", "kind_of_order_is_decided_in_this_method": false}, "notes_on_the_results": {"notes": ["The gradients are those of the magnetic state, whose order, uneven filling of the orbitals or slight distortion can give a site a gradient or an asymmetry that the structure's symmetry forbids. Where it makes a site's atoms differ, the largest is given. Vzz runs from −4.40 to +6.76 at O2. An NQR line leaves out the hyperfine field of that order, which would split it.", "Where the asymmetry is near 1, Vzz's sign and axis say little.", "The remaining notes are on the crystal's structure and ground state.", "The magnetic order is undecided, since the lowest states are too close to rank with confidence.", "The gap depends on the order: in r²SCAN and on the same k-points, another state, with opposed spins and no net moment, has a gap that is 0.13 eV wider.", "A distortion to a lower symmetry shifts atoms by up to 0.04 Å, which is averaged out in the structure that is given.", "Without a U, the gap in r²SCAN of a compound with moments on an open d shell can be several times too narrow."]}, "run_times": {"this_property": ["r²SCAN single point with electric field gradients (24 atoms, 144 k-points, spin-polarised): 41 s on 16 vCPUs (AMD EPYC)."]}}